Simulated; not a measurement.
{"formula": "Cr2B3", "space_group": "Cmcm", "property": "orbital make-up of the electronic states", "method": {"name": "r²SCAN, with Löwdin's projections of the states", "program": "our DFT code", "known_error": "In our tests on 61 crystals, our DFT code and VASP agreed within 0.05 eV on a centre and 1 point on a share nine times in ten, but another choice of orbitals often changes a share by 10 to 60% of itself, and typically moves a centre by 0.1 eV, or by 0.3 for an early metal's d and 0.7 for a metal's p."}, "notes": ["Our DFT code projects the states on free atoms' orbitals, made orthogonal by Löwdin's method, and our own script averages over energy, so counts and shares are approximate.", "A shell's centre is the mean energy of the middle 80% of its filled states, over all its element's atoms, and its marks are the means around their 10% and 90% points. Its count includes its share of the bonds, so a formally empty shell has one too.", "Energies are from the Fermi level, and states are counted down to −17 eV. A shell may have gaps between its marks, so its centre is a mean and needn't be a level. Weight in a distant band can pull a mark far out, and the centre too.", "Densities of states are of both spins, and are converged to about 5%, except beside narrow peaks and in dips. Those at the Fermi level are averaged over about 0.1 eV, so beside a steep edge they take in its tail.", "The rest of the states lies in shells that aren't named, such as most elements' outer s, or in no orbital, as between the atoms. Most metals' empty p shells aren't projected on, so their neighbours' counts and shares take in part of that weight.", "The remaining notes are on the crystal's structure and ground state.", "r²SCAN puts the magnetic metals Cr, Fe and Co too low in energy beside many of their compounds, so one that has been made can seem unstable, most of all where that element is among its competing phases.", "r²SCAN can give a metal moments that are too large, or that the real one lacks, and can choose the wrong order."], "caution": "The crystal's structure or ground state is in some doubt; see the notes after the results.", "values": {"filled_shells": {"Cr 3d": {"electrons_per_atom": 5.1, "centre_eV": -2.91, "lower_mark_eV": -7.0, "upper_mark_eV": -0.5}, "B 2p": {"electrons_per_atom": 2.6, "centre_eV": -5.84, "lower_mark_eV": -10.7, "upper_mark_eV": -2.8}}, "states_at_the_fermi_level_per_eV_per_atom": 0.44, "mean_states_per_eV_per_atom_in_ranges_from_the_fermi_level": {"−1.5 to 0 eV": 0.43, "−0.3 to 0 eV": 0.48, "0 to 0.3 eV": 0.43, "0 to 1.5 eV": 0.59}, "shares_at_the_fermi_level_percent": {"Cr 3d": 87, "B 2p": 11, "the rest": 2}, "states_at_the_fermi_level_per_eV_per_atom_of_its_element": {"Cr 3d": 0.95, "B 2p": 0.083}}, "structure": {"cell": {"a": 3.011, "b": 18.015, "c": 2.935}, "sites": [["Cr", "4c", 0, 0.0731, 0.25], ["Cr", "4c", 0, 0.7964, 0.25], ["B", "4c", 0, 0.3813, 0.25], ["B", "4c", 0, 0.4762, 0.25], ["B", "4c", 0, 0.6722, 0.25]], "relaxed_in": "r²SCAN", "starting_structure": "a measured one from the Crystallography Open Database"}, "ground_state": {"method": "r²SCAN", "program": "our DFT code", "energy_above_hull_meV_per_atom": 12, "magnetic_order": "antiferromagnetic"}, "notes_on_the_results": {"notes": ["Within 1.5 eV of the Fermi level the density of states, per eV and atom and averaged over about 0.1 eV, is highest (0.82) at the upper end of that range. Within 1.5 eV of the Fermi level it is lowest (0.19) at −1.40 eV.", "The remaining notes are on the crystal's structure and ground state.", "In its magnetic order, a distortion strains the crystal by up to 0.2% and shifts atoms by up to 0.01 Å, which is averaged out in the structure that is given."]}, "run_times": {"this_property": ["Our DFT code, r²SCAN single point with density of states (20 atoms, 864 k-points, 5,324-point k-mesh for the density of states, spin-polarised): 5.4 min on 16 vCPUs (AMD EPYC)."]}}